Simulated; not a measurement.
{"formula": "Co5Pt4", "space_group": "I4/mmm", "property": "magnetic ground state among collinear orders", "method": {"name": "r²SCAN", "program": "dft", "known_error": "On metals of V to Ni other than oxides and halides in our tests, it told rightly whether a magnet has a net moment or is an antiferromagnet in 82 of 96, made strong magnets' net moments 14% too large on average, and gave moments to 13 of 22 that have no magnetic order. Its competing phases and elements may have used any of our builds. Put on one zero, their energies agreed within 0.13 meV per atom in nine of ten, but about one magnetic run in fifty ended in another state."}, "notes": ["The moments are spins alone, and a site's is that within a sphere whose radius is about 0.4 of its atom's shortest bond.", "A label such as Co1 counts that element's sites, in the structure's order.", "The values with spin–orbit coupling rest on a further run, with no atom moved and the spins started along c. All the others leave it out.", "Moments that are too large can reverse the polarisation's sign, as they do in iron.", "r²SCAN puts the magnetic metals Cr, Fe and Co too low in energy beside many of their compounds, so one that has been made can seem unstable, most of all where that element is among its competing phases.", "In our tests r²SCAN made most magnetic metals' net moments too large, a few by over half. A weak moment can be several times too large, and even a large one may not be real."], "caution": "Some of these results are doubtful; see the notes after them.", "values": {"magnetic_order": "ferromagnetic", "kind_of_order_is_decided_in_this_method": true, "net_moment_μB_per_formula_unit": 11.38, "magnetisation_T": 1.12, "site_moments_μB": {"Co1": 2.14, "Co2": 2.13, "Pt": 0.36}, "spin_polarisation_at_fermi_level_percent": -46, "with_spin_orbit": {"sizes_of_spin_moments_μB": {"Co": 2.13, "Pt": 0.36}, "net_spin_moment_μB_per_formula_unit": 11.42}, "without_it_on_the_same_k_points": {"sizes_of_spin_moments_μB": {"Co": 2.14, "Pt": 0.38}, "net_spin_moment_μB_per_formula_unit": 11.54}, "list_of_orders": [{"order": "parallel spins", "energy_meV_per_magnetic_atom": 0}, {"order": "spins opposed in none of the Co2–Co2 pairs at 2.40 Å, none at 2.52 Å and half of the Co1–Co2 pairs at 2.78 Å", "energy_meV_per_magnetic_atom": 75}, {"order": "spins opposed in none of the Co2–Co2 pairs at 2.40 Å, none at 2.52 Å and all of the Co1–Co2 pairs at 2.78 Å", "energy_meV_per_magnetic_atom": 122}, {"order": "spins opposed in all of the Co2–Co2 pairs at 2.40 Å, half at 2.52 Å and none of the Co1–Co2 pairs at 2.78 Å", "energy_meV_per_magnetic_atom": 215}]}, "structure": {"cell": {"a": 7.953, "c": 3.73}, "sites": [["Co", "2a", 0, 0, 0], ["Co", "8i", 0.3492, 0, 0], ["Pt", "8h", 0.3337, 0.3337, 0]], "relaxed_in": "r²SCAN", "starting_structure": "a calculated one from the Alexandria database"}, "ground_state": {"method": "r²SCAN", "program": "dft", "energy_above_hull_meV_per_atom": 61}, "notes_on_the_results": {"notes": ["By their coarse meshes of k-points, the list's energies can be several meV off.", "The polarisation is averaged over about 0.1 eV, and is negative since it favours the minority spin.", "Another structure of this formula, one from Alexandria in space group I4/mmm too but with its atoms arranged differently, lies 39 meV per atom below the crystal.", "This is the lowest state found from 13 collinear starts. The list's distances and energies, per Co, are from rougher runs with fewer k-points, on the structure relaxed from parallel spins. With the two compared states relaxed and with the full k-points, the best other state lies 71 meV per Co higher. The list leaves out further states, from +185 up."]}}